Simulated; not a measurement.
{"formula": "Ag2SnSiTe4", "space_group": "Fmm2", "property": "surface energy and band edges", "of": {"face": "(0 0 1)", "terminations": ["half a plane of Ag, with 2 Te at 1.82 Å beneath it as cut", "half a plane of Ag, with 2 Te at 1.20 Å beneath it as cut"]}, "method": {"name": "r²SCAN+rVV10 on a slab, with HSE06 for the band edges that are marked so", "program": "dft", "known_error": "In our tests on ten faces, ionisation energies were on average 0.4 eV off in HSE06 and 0.8 in r²SCAN, and up to 1.1 and 1.7 too low (MgO), and seven faces' affinities 0.3 and 0.4 eV off on average, and up to 0.9 and 1.2; the surface energy is untested."}, "notes": ["The cut leaves half of one plane on each side, and a face that ends in a whole plane can have very different values.", "The cut breaks 9.4 Ag–Te (2.80 to 2.81 Å) bonds per nm², for the two new faces together.", "The slab's two sides differ, so its energy and stress are their means, and any pair of numbers is in the order of the terminations.", "The slab is bare and stoichiometric. A learned potential (PET-OMat) chose its cut and starting positions, from which r²SCAN+rVV10 relaxed it, with its middle held. A reconstruction may have been missed.", "The values leave out spin–orbit coupling.", "The remaining notes are on the crystal's structure and ground state.", "r²SCAN+rVV10 puts Cu's and Ag's filled d levels too high, so such a compound's gap is typically 0.6 to 1.1 eV too narrow, and can close."], "caution": "Some of these results are doubtful; see the notes after them.", "structure": {"cell": {"a": 8.393, "b": 10.128, "c": 11.712}, "sites": [["Ag", "8b", 0.25, 0.25, 0], ["Sn", "4a", 0, 0, 0.2207], ["Si", "4a", 0, 0, 0.7647], ["Te", "8c", 0, 0.2112, 0.6557], ["Te", "8d", 0.2421, 0, 0.8972]], "relaxed_in": "r²SCAN+rVV10", "starting_structure": "a calculated one from the Alexandria database", "slab": {"atoms": 32, "thickness_A": 23.4, "surface_cell": {"a": 6.58, "b": 6.58, "gamma": 100.7}}}, "values": {"mean_surface_energy_J_per_m2": 0.3, "ionisation_energy_eV": [4.88, 4.75], "electron_affinity_eV": [4.4, 4.28], "ionisation_energy_hse06_eV": [4.98, 4.9], "electron_affinity_hse06_eV": [4.25, 4.17], "mean_tensile_surface_stress_averaged_over_directions_N_per_m": 0.0, "outer_atoms_move_out_from_slab_middle_A": [{"Ag": -1.39}, {"Ag": -1.52}]}, "ground_state": {"method": "r²SCAN+rVV10", "program": "dft", "energy_above_hull_meV_per_atom": 71, "magnetic_order": "none"}, "notes_on_the_results": {"notes": ["Relaxing moves Ag atoms by up to 1.5 Å, so the values are of a face that has rearranged, and may no longer end as it was cut."]}, "run_times": {"this_property": ["The learned potential PET-OMat, first guess at the structure, which DFT may not use (8 atoms): 7 s on 4 vCPUs (Intel Xeon).", "The learned potential PET-OMat, screening and relaxations of candidate slabs, 3 runs (at most 128 atoms): from 55 s (1 face) to 5.4 min (13 faces) on 16 vCPUs, summing to 8.3 min.", "r²SCAN+rVV10 single point, 15 runs: from 20 s (16 atoms, 90 k-points) to 5.1 min (64 atoms, 45 k-points, cell with vacuum) on 16 vCPUs, summing to 21 min.", "r²SCAN+rVV10 single point, 2 runs: 22 s (8 atoms, 150 k-points) and 1.8 min (24 atoms, 9 k-points, cell with vacuum) on 4 vCPUs.", "r²SCAN+rVV10 relaxation in a fixed cell, 6 runs (cell with vacuum): from 50 s (24 atoms, 16 k-points, 8 steps) to 3.4 min (96 atoms, 4 k-points, 9 steps) on 16 vCPUs, summing to 11 min.", "r²SCAN+rVV10 single point with band energies, 2 runs (cell with vacuum): 56 s (32 atoms, 25 k-points, bands at 20 k-points) and 4.8 min (96 atoms, 9 k-points, bands at 12 k-points) on 16 vCPUs (AMD EPYC).", "r²SCAN+rVV10 single point with band energies, 2 runs (8 atoms, bands at 1 k-point): 13 s (4×4×4 k-mesh) and 16 s (105 k-points) on 4 vCPUs (AMD EPYC).", "HSE06 single point with band energies (8 atoms, 4×4×4 k-mesh, bands at 3 k-points): 51 s on 16 vCPUs (AMD EPYC).", "HSE06 single point (8 atoms, 4×4×4 k-mesh): 62 s on 16 vCPUs (AMD EPYC).", "HSE06 single point, 2 runs (cell with vacuum): 70 s (24 atoms, 9 k-points) and 8.0 min (64 atoms, 4 k-points) on 16 vCPUs (AMD EPYC).", "Together these used 15 vCPU-hours.", "These runs were for 4 cuts of its faces together."]}}